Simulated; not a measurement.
{"formula": "Li2MgW2O8", "space_group": "P-1", "property": "relaxed structure and formation energy", "method": {"name": "r²SCAN", "program": "dft", "known_error": "On oxides and halides in our tests, it missed measured formation enthalpies by 0.07 eV per atom and volumes by 1% on average. Its competing phases and elements may have used any of our builds. Put on one zero, their energies agreed within 0.13 meV per atom in nine of ten, but about one magnetic run in fifty ended in another state."}, "notes": ["A learned potential took the relaxation's first steps, and DFT finished it. No distortion of lower symmetry was looked for, except any that an order of spins or orbitals brings, so the crystal may be unstable against one.", "The values with spin–orbit coupling rest on a further run, with no atom moved. All the others leave it out.", "The hull is built from a list of measured and predicted phases of these elements, in the same method. Most of those were relaxed by a learned potential and then loosely by DFT, which in a few left the potential's cell as it was.", "In our tests the cohesive energies of 22 transition metals missed by 0.4 eV per atom on average, and a compound carries its elements' errors in proportion.", "A label such as O1 counts that element's sites, in the structure's order.", "The formation energy is relative to bcc Li, hcp Mg, bcc W and O₂ molecules.", "Our list of phases has no other structure of this formula, so none was compared.", "In a wide-gap oxide of Ti, V, Nb, Ta, Mo or W, the gap in r²SCAN is typically 0 to 15% below the measured edge of absorption, by our tests."], "values": {"formation_energy_eV_per_atom": -2.533, "energy_above_hull_meV_per_atom": 0, "cohesive_energy_eV_per_atom": 5.88, "band_gap_eV": 4.08, "gap_is_direct": false, "least_direct_gap_eV": 4.22, "density_g_per_cm3": 6.54, "volume_Å3_per_atom": 10.42, "magnetic_order": "none", "formation_energy_with_spin_orbit_eV_per_atom": -2.524, "band_gap_with_spin_orbit_eV": 4.05, "least_direct_gap_with_spin_orbit_eV": 4.17, "dimensions_of_bonding": 3, "is_polar": false, "nearest_neighbours_Å": {"W–O": 1.76, "Li–O": 1.98, "Mg–O": 2.05}, "neighbours": {"Li": "6 O at 1.98 to 2.30 Å [LiO₆ octahedron, uneven bonds, angles 72 to 106°]", "Mg": "6 O (2 at 2.05, 2 at 2.07 and 2 at 2.17 Å) [MgO₆ octahedron, angles 87 to 93°]", "W": "6 O (5 at 1.76 to 2.04 and 1 at 2.31 Å) [WO₆ octahedron, uneven bonds, angles 75 to 103°]", "O1": "1 W at 1.76 Å, 1 Li at 2.00 Å and 1 Mg at 2.07 Å", "O2": "2 W at 2.01 and 2.04 Å, 1 Mg at 2.17 Å and 1 Li at 2.23 Å", "O3": "2 W at 1.83 and 2.31 Å and 2 Li at 2.02 and 2.15 Å", "O4": "1 W at 1.81 Å, 2 Li at 1.98 and 2.30 Å and 1 Mg at 2.05 Å"}, "shortest_distances_of_other_pairs_Å": {"Li–Li": 2.68, "Li–W": 2.92, "Li–Mg": 2.96, "W–W": 3.22, "Mg–W": 3.58}, "lowest_mixture_of_other_formulas": [{"formula": "Li2WO4", "space_group": "R-3", "share_of_atoms": 0.538, "formation_energy_eV_per_atom": -2.422, "structure_is_from": "the Materials Project"}, {"formula": "MgWO4", "space_group": "P2/c", "share_of_atoms": 0.462, "formation_energy_eV_per_atom": -2.655, "structure_is_from": "the Materials Project"}], "energy_above_that_mixture_meV_per_atom": -4}, "structure": {"cell": {"a": 4.92, "b": 5.618, "c": 5.861, "alpha": 108.92, "beta": 91.62, "gamma": 115.59}, "sites": [["Li", "2i", 0.4712, 0.9309, 0.2563], ["Mg", "1a", 0, 0, 0], ["W", "2i", 0.2351, 0.465, 0.6667], ["O", "2i", 0.013, 0.7512, 0.1899], ["O", "2i", 0.0502, 0.7214, 0.6675], ["O", "2i", 0.4536, 0.2751, 0.5432], ["O", "2i", 0.4689, 0.2414, 0.0792]], "relaxed_in": "r²SCAN", "before_relaxation": {"source": "a calculated one from the Open Quantum Materials Database", "space_group": "P-1", "cell": {"a": 4.905, "b": 5.587, "c": 5.854, "alpha": 109.1, "beta": 91.45, "gamma": 115.32}, "sites": [["Li", "2i", 0.4736, 0.9341, 0.2592], ["Mg", "1a", 0, 0, 0], ["W", "2i", 0.2356, 0.466, 0.668], ["O", "2i", 0.0163, 0.7537, 0.1885], ["O", "2i", 0.0507, 0.7253, 0.6703], ["O", "2i", 0.4567, 0.2717, 0.5403], ["O", "2i", 0.4654, 0.241, 0.0743]]}}, "notes_on_the_results": {"notes": ["Through its 6 O, Li shares a face with 1 W, edges with 2 Li and 2 Mg, and corners with 6 W. Through its 6 O, Mg shares edges with 4 Li, and corners with 8 W. Through its 6 O, W shares a face with 1 Li, edges with 2 W, and corners with 6 Li and 4 Mg.", "The relaxed crystal is itself among the listed phases, one from OQMD.", "No moments survive from a start with parallel spins.", "The band gap is indirect, from the zone-boundary point k = (0, 0.5, 0) to a point near k = (0.18, −0.51, 0.54). The least direct gap lies at a point near k = (−0.17, 0.43, 0.3). Here k is in the reciprocal axes of the conventional cell."]}, "run_times": {"relaxation_and_ground_state": ["The learned potential PET-MAD, first guess at the structure, which DFT may not use (13 atoms): 12 s on 4 vCPUs (AMD EPYC).", "r²SCAN single point, 2 runs (13 atoms): 8 s (48 k-points) and 14 s (80 k-points, spin-polarised) on 4 vCPUs (Intel Xeon).", "r²SCAN single point (13 atoms, 336 k-points): 13 s on 16 vCPUs (Intel Xeon).", "r²SCAN relaxation (13 atoms, 80 k-points, 8 steps): 6 s on 16 vCPUs (AMD EPYC).", "r²SCAN single point with band energies (13 atoms, 80 k-points, bands at 252 k-points): 27 s on 16 vCPUs (Intel Xeon).", "r²SCAN single point with band energies, 2 runs (13 atoms, 80 k-points): 12 s (bands at 30 k-points) and 18 s (bands at 37 k-points) on 4 vCPUs (Intel Xeon).", "r²SCAN+SOC single point with band energies (13 atoms, 48 k-points, bands at 15 k-points): 4 s on 16 vCPUs (AMD EPYC).", "Together these used 18 vCPU-minutes."]}}